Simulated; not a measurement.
{"film": "amorphous SiO₂ with one OH group to six Si", "guest": "Na", "method": "Plane-wave PAW DFT in our DFT code, at Γ, in fixed periodic cells with one added atom of the guest. Many starts were proposed by a learned potential, and r²SCAN found every structure here, with a cutoff of 330 eV, coarse grids and a held total spin. Energies are single points at those structures, with a free spin and the program's search for lower electronic states, in r²SCAN, r²SCAN+rVV10 and PBEsol at 570 eV, and in HSE06 and DD-PBE0 at 510 eV. (The cutoffs are smooth, and the program's warnings quote their upper ends, 10% higher.) Another method may prefer another site, spin or path than r²SCAN's. DD-PBE0 is PBE0 with 1/ε∞ of exact exchange, here 0.47. A full shell with a wide gap was tested for a magnetic state only in r²SCAN. There is no spin–orbit coupling, and no thermal or zero-point term. A cell's highest filled and lowest empty Kohn–Sham levels are given where they lie at the guest, shifted for its images, which can put them outside the gap.", "cells": "The film is modelled by 5 periodic cells, with no surface, which were chosen from 12 for a low energy and a wide gap. Each was built from chosen groups, with no dangling bond, by Wooten, Winer and Weaire's bond switching on our own rough springs, at a chosen 2.15 g/cm³, so its chemistry is assumed, and a deposited film has more defects. The learned potential PET-MAD-S 1.6 then relaxed each, with or without a brief anneal, and kept whichever of 60 or more local disturbances lowered it, and r²SCAN+rVV10 relaxed it to zero stress. This record uses 3 of them.", "check_against_measurements": "We found no measured energy of solution or charge level to check these against. Ten ions' bonds in silica, two silicate glasses and As₂Se₃ were a mean of 3.7% from those in X-ray absorption, and mostly too long, which missed our mark of 3%. The measured ions have compensating charges nearby, which these lack, and six are in a glass of another composition.", "known_errors": "Cells scatter by a median 0.14 eV, and in 10 trials another seed's first search moved the stablest energy by a mean of 0.15 eV (each about 6% of a typical one), and at worst by 0.65 eV. In cells four times as large, 9 energies at charge +1 moved by a mean of 0.02 eV (about 1%), 16 at +2 by 0.10 eV (2%), and 10 at higher charges by 0.25 eV (5%), and at worst by 0.53 eV. About a tenth of charged sites have a potential that is centred away from the guest, and can be further off. VASP's r²SCAN, at the same structures, differed from 21 energies of solution by a mean of 0.04 eV (1.5%). A search twice as hard found a site over 0.1 eV lower for 16 of 81 charges, and ended that much higher for 3. Real films have rarer and deeper sites, and other defects, than a few small cells do, and their density may differ.", "film_alone": {"atoms_in_a_cell": {"Si": 36, "O": 75, "H": 6}, "density_g_per_cm3": 2.2, "r²SCAN_permittivity_at_Γ_as_a_median_of_three_cells": {"static": 3.94, "optical": 2.13}, "gap_at_Γ_eV": {"r²SCAN": 6.36, "r²SCAN+rVV10": 6.23, "PBEsol": 5.64, "HSE06": 7.5, "DD-PBE0": 10.59}}, "definitions": "An energy of solution is that of moving one atom from its own crystal (bcc Na, relaxed in each semilocal method on a dense mesh), or from the vacuum, to the lowest site found in a cell. Any electrons go to or from the middle of that method's gap. A real contact sets another Fermi level, and each eV higher adds the charge × 1 eV, so a negative energy needn't mean that the metal dissolves. A charge is the whole cell's, and needn't be the guest's oxidation state. Its images are corrected by Kumagai and Oba's scheme. Charges from 0 to +1 were tried. A learned potential relaxed over 100 starts in a cell, in its voids and its bonds, and at each charge r²SCAN relaxed the lowest few and some others. The guest replaces no atom, so a slow reaction with the film could end lower. A charge has values only if r²SCAN leaves no loose electron, hole or spin in the film in at least half of the cells, though the film's own bonds may take up or give a pair of electrons. A level under 0 or over the gap lies in a band. Two of the film's atoms count as bonded up to 0.33 Å over their covalent radii's sum, unless both are Si, Ge, B or P and they share two or more N, O or C neighbours. A bond is listed as broken or made only if their distance also changes by over 0.5 Å, and a metal's contacts with metals, Si or Ge aren't listed.", "stablest_charge_at_mid-gap": {"r²SCAN": "+1", "r²SCAN+rVV10": "+1", "PBEsol": "+1", "HSE06": "+1", "DD-PBE0": "+1"}, "its_mean_energy_of_solution_eV": {"from_its_crystal": {"r²SCAN": -2.19, "r²SCAN+rVV10": -2.34, "PBEsol": -1.99}, "from_the_free_atom": {"r²SCAN": -3.27, "r²SCAN+rVV10": -3.47, "PBEsol": -3.15, "HSE06": -3.36, "DD-PBE0": -3.8}}, "references'_moments_μB": {"the_free_atom": 1.0}, "methods_agree_on": {"the_sign_from_its_crystal": true, "the_sign_from_the_free_atom": true}, "by_charge": {"+1": {"mean_from_its_crystal_eV": {"r²SCAN": -2.19, "r²SCAN+rVV10": -2.34, "PBEsol": -1.99}, "mean_from_the_free_atom_eV": {"r²SCAN": -3.27, "r²SCAN+rVV10": -3.47, "PBEsol": -3.15, "HSE06": -3.36, "DD-PBE0": -3.8}, "r²SCAN_lowest_sites": {"cell 1": {"from_its_crystal_eV": -2.09, "charge_correction_in_that_eV": 0.41, "film's_bonds_changed": "none", "neighbours_Å": "O 2.33, O 2.37, O 2.54, O 2.59, O 2.61, O 2.81", "guest's_Bader_charge_e": 0.91, "cell's_moment_μB": 0, "atoms_within_3.6_Å_of_the_guest_xyz": "O -0.98 1.96 -0.79; O -0.50 -1.67 -1.61; O 1.83 1.64 0.65; O 2.21 -1.33 -0.24; O 1.84 0.62 -1.75; H -1.19 2.45 0.04; O 0.87 0.49 2.63; H -0.33 -1.56 -2.55; O -2.38 -1.17 1.56; Si 2.40 1.85 -0.83; Si 2.58 -0.84 -1.75; O -2.90 0.45 -1.57; Si -0.62 -3.17 -0.95; Si 1.75 1.80 2.26; O 0.57 -3.33 0.14; Si -2.24 1.91 -1.82; Si 2.09 -2.83 0.36"}, "cell 2": {"from_its_crystal_eV": -2.25, "charge_correction_in_that_eV": 0.41, "film's_bonds_changed": "none", "neighbours_Å": "O 2.38, O 2.40, O 2.43, O 2.50, O 2.52, O 2.79, O 2.91", "guest's_Bader_charge_e": 0.91, "cell's_moment_μB": 0, "atoms_within_3.6_Å_of_the_guest_xyz": "O -1.45 -0.82 1.69; O 1.94 -1.22 -0.70; O 0.08 2.16 1.12; O -2.44 -0.10 -0.51; O 0.05 1.70 -1.86; O 0.25 -1.16 -2.53; O 2.15 1.91 -0.47; Si -2.85 -0.88 0.86; Si 1.85 -1.00 -2.32; H 2.80 -1.37 -0.30; H -0.52 1.74 -2.63; Si 1.68 1.84 -2.01; Si 1.56 2.80 0.76; Si -1.35 2.93 1.39; O 2.28 0.51 -2.71"}, "cell 3": {"from_its_crystal_eV": -2.24, "charge_correction_in_that_eV": 0.44, "film's_bonds_changed": "none", "neighbours_Å": "O 2.33, O 2.36, O 2.41, O 2.49", "guest's_Bader_charge_e": 0.92, "cell's_moment_μB": 0, "atoms_within_3.6_Å_of_the_guest_xyz": "O -0.22 2.27 -0.48; O 1.26 -1.77 -0.93; O -1.23 -0.85 1.89; O 2.00 0.35 1.45; H 1.31 -2.64 -0.51; O -1.75 -2.48 -0.20; H 2.04 1.07 2.10; Si -1.54 -2.40 1.40; O 2.36 0.10 -2.26; O -2.48 1.51 -1.50; Si -1.21 2.47 -1.79; Si 2.73 -1.24 -1.42; Si 0.62 3.42 0.37; Si 3.14 -0.83 1.45; Si -0.73 -0.63 3.46"}}}}, "charges_with_no_value": {"0": "In r²SCAN an electron lies in the film, away from the guest, in most or all of the cells."}, "run_times": ["the guest's starting places, by geometry alone, 3 runs: 8 to 9 s each on 4 vCPUs (AMD EPYC).", "relaxations with a learned potential, and not DFT, 12 runs (118 atoms): 7 to 41 s each on one shared H100.", "relaxations at each charge, in r²SCAN at the searches' cutoff, in our DFT code, 3 runs (118 atoms): 371 to 853 s each on 8 vCPUs (AMD EPYC).", "single points in r²SCAN, then r²SCAN+rVV10, then PBEsol, with the search for lower states, in our DFT code, 6 runs (117 to 118 atoms): 43 to 139 s each on 8 vCPUs (AMD EPYC, Intel Xeon).", "single points in HSE06, then DD-PBE0, with the search for lower states, in our DFT code, 6 runs (117 to 118 atoms): 13 to 20 s each on one H200.", "relaxations at each charge, in r²SCAN at the searches' cutoff, in our DFT code: 2 s on 4 vCPUs (Intel Xeon).", "relaxations of the film with the guest taken out, in r²SCAN at the searches' cutoff, in our DFT code, 3 runs (117 atoms): 55 to 150 s each on 4 vCPUs (AMD EPYC, Intel Xeon).", "single points in r²SCAN, with the search for lower states, in our DFT code (117 atoms): 55 s on 8 vCPUs (Intel Xeon).", "the free atom in r²SCAN, in our DFT code (1 atoms): 24 s on 8 vCPUs (AMD EPYC).", "the free atom in r²SCAN+rVV10, in our DFT code (1 atoms): 30 s on 8 vCPUs (AMD EPYC).", "the free atom in PBEsol, in our DFT code (1 atoms): 10 s on 8 vCPUs (AMD EPYC).", "the free atom in HSE06, in our DFT code (1 atoms): 23 s on 8 vCPUs (AMD EPYC).", "the free atom in DD-PBE0, in our DFT code (1 atoms): 27 s on 8 vCPUs (AMD EPYC).", "the guest's own crystal, relaxed in r²SCAN, in our DFT code (1 atoms): 10 s on 8 vCPUs (AMD EPYC).", "the guest's own crystal, relaxed in r²SCAN+rVV10, in our DFT code (1 atoms): 10 s on 8 vCPUs (AMD EPYC).", "the guest's own crystal, relaxed in PBEsol, in our DFT code (1 atoms): 8 s on 8 vCPUs (AMD EPYC)."]}